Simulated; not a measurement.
{"series": "Core levels of the products of the adsorption of compounds of Al on bare α-Al₂O₃(0001)", "what_changes": "the ligands", "about": "These values are gathered from the members' own records, and the series may have further members that aren't given here. A pair of members is compared in the methods that have both. The methods disagree on it if two put it in opposite orders, each by more than any stated margin, and it's otherwise too close to tell if one is within that margin. Signs are counted likewise. A percentage is null where the mean size is within the margin. Agreement between methods doesn't show that they're right.", "quantities": [{"quantity": "Al 2p3/2 binding energy from the clean face's vacuum level, in eV", "methods_and_checks": ["Plane-wave PAW DFT in VASP 6.6.1, as the difference of total energies with and without a core hole, corrected on a surface for the hole's periodic images. Each functional takes the same structure, which r²SCAN+rVV10 in our DFT code relaxed, mostly from a learned potential's proposal. Each element's binding energies are tied to one measured line, so the functionals' agreement on their size shows little, and it's their changes between members that test them. The runs have a frozen core, and on our test molecules r²SCAN's 2p shifts of Al, Si, P and S were on average 6 to 7% larger than all-electron PySCF's, by up to 0.6 eV, and some metals' were off by as large a share or more. A small shift whose initial- and final-state parts nearly cancel can be off by a larger one. A member with unlike atoms of an element gives the sort that its note names. Unless the quantity names an element, that atom can be of another element from one member to the next, as the one that binds comes first. Outside metals each face has its own zero, its vacuum level, so a change of binding energy between faces includes that of their potentials, and spectra wouldn't show it as it stands. Members can differ in their site and coverage, and their own records have the known errors."], "members": [{"member": "AlHMe2", "note": "2p3/2 of Al in CH3Al, bonded to C, and to 3 O of the surface; its sort is unchecked against measurements", "r²SCAN": 78.88, "HSE06": 78.81, "PBEsol": 78.75}, {"member": "AlMe3", "note": "2p3/2 of Al in CH3Al, bonded to C, and to 3 O of the surface; its sort is unchecked against measurements", "r²SCAN": 78.87, "HSE06": 78.8, "PBEsol": 78.74}, {"member": "AlMe2(OiPr)", "note": "2p3/2 of Al in C4H10AlO, bonded to O and C, and to 3 O of the surface; its sort is unchecked against measurements", "r²SCAN": 80.01, "HSE06": 79.95, "PBEsol": 79.75}, {"member": "AlEt3", "note": "2p3/2 of Al in C2H5Al, bonded to C, and to 3 O of the surface; its sort is unchecked against measurements", "r²SCAN": 78.73, "HSE06": 78.68, "PBEsol": 78.6}], "agreement": {"margin": 0.1, "all methods": {"on_each_member's_sign": {"agree": 4, "disagree": 0}, "on_each_pair's_order": {"agree": 5, "disagree": 0, "too_close_to_tell": 1}}, "HSE06 against r²SCAN": {"on_each_member's_sign": {"agree": 4, "disagree": 0}, "on_each_pair's_order": {"agree": 5, "disagree": 0, "too_close_to_tell": 1}, "mean_difference": -0.0625, "mean_absolute_difference_as_percent_of_the_mean_size": 0.1, "mean_absolute_difference_in_changes_between_members_as_percent_of_their_mean_size": 1.8}, "PBEsol against r²SCAN": {"on_each_member's_sign": {"agree": 4, "disagree": 0}, "on_each_pair's_order": {"agree": 5, "disagree": 0, "too_close_to_tell": 1}, "mean_difference": -0.163, "mean_absolute_difference_as_percent_of_the_mean_size": 0.2, "mean_absolute_difference_in_changes_between_members_as_percent_of_their_mean_size": 10.1}}}, {"quantity": "shift of the named atom's line from the free molecule's, in eV", "methods_and_checks": ["Plane-wave PAW DFT in VASP 6.6.1, as the difference of total energies with and without a core hole, corrected on a surface for the hole's periodic images. Each functional takes the same structure, which r²SCAN+rVV10 in our DFT code relaxed, mostly from a learned potential's proposal. Each element's binding energies are tied to one measured line, so the functionals' agreement on their size shows little, and it's their changes between members that test them. The runs have a frozen core, and on our test molecules r²SCAN's 2p shifts of Al, Si, P and S were on average 6 to 7% larger than all-electron PySCF's, by up to 0.6 eV, and some metals' were off by as large a share or more. A small shift whose initial- and final-state parts nearly cancel can be off by a larger one. A member with unlike atoms of an element gives the sort that its note names. Unless the quantity names an element, that atom can be of another element from one member to the next, as the one that binds comes first. Outside metals each face has its own zero, its vacuum level, so a change of binding energy between faces includes that of their potentials, and spectra wouldn't show it as it stands. Members can differ in their site and coverage, and their own records have the known errors."], "members": [{"member": "AlHMe2", "note": "2p3/2 of Al in CH3Al, bonded to C, and to 3 O of the surface; counted from free AlHMe2's Al bonded to H and 2 C; its sort is unchecked against measurements", "r²SCAN": -0.93, "HSE06": -0.95, "PBEsol": -1.02}, {"member": "AlMe3", "note": "2p3/2 of Al in CH3Al, bonded to C, and to 3 O of the surface; counted from free AlMe3's Al bonded to 3 C; its sort is unchecked against measurements", "r²SCAN": -0.47, "HSE06": -0.5, "PBEsol": -0.58}, {"member": "AlMe2(OiPr)", "note": "2p3/2 of Al in C4H10AlO, bonded to O and C, and to 3 O of the surface; counted from free AlMe2(OiPr)'s Al bonded to O and 2 C; its sort is unchecked against measurements", "r²SCAN": 0.57, "HSE06": 0.52, "PBEsol": 0.38}, {"member": "AlEt3", "note": "2p3/2 of Al in C2H5Al, bonded to C, and to 3 O of the surface; counted from free AlEt3's Al bonded to 3 C; its sort is unchecked against measurements", "r²SCAN": -0.17, "HSE06": -0.2, "PBEsol": -0.28}], "agreement": {"margin": 0.1, "all methods": {"on_each_member's_sign": {"agree": 4, "disagree": 0}, "on_each_pair's_order": {"agree": 6, "disagree": 0}}, "HSE06 against r²SCAN": {"on_each_member's_sign": {"agree": 4, "disagree": 0}, "on_each_pair's_order": {"agree": 6, "disagree": 0}, "mean_difference": -0.0325, "mean_absolute_difference_as_percent_of_the_mean_size": 6.1, "mean_absolute_difference_in_changes_between_members_as_percent_of_their_mean_size": 1.9}, "PBEsol against r²SCAN": {"on_each_member's_sign": {"agree": 4, "disagree": 0}, "on_each_pair's_order": {"agree": 6, "disagree": 0}, "mean_difference": -0.125, "mean_absolute_difference_as_percent_of_the_mean_size": 23.4, "mean_absolute_difference_in_changes_between_members_as_percent_of_their_mean_size": 6.2}}}, {"quantity": "C 1s binding energy from the clean face's vacuum level, in eV", "methods_and_checks": ["Plane-wave PAW DFT in VASP 6.6.1, as the difference of total energies with and without a core hole, corrected on a surface for the hole's periodic images. Each functional takes the same structure, which r²SCAN+rVV10 in our DFT code relaxed, mostly from a learned potential's proposal. Each element's binding energies are tied to one measured line, so the functionals' agreement on their size shows little, and it's their changes between members that test them. The runs have a frozen core, and on our test molecules r²SCAN's 2p shifts of Al, Si, P and S were on average 6 to 7% larger than all-electron PySCF's, by up to 0.6 eV, and some metals' were off by as large a share or more. A small shift whose initial- and final-state parts nearly cancel can be off by a larger one. A member with unlike atoms of an element gives the sort that its note names. Unless the quantity names an element, that atom can be of another element from one member to the next, as the one that binds comes first. Outside metals each face has its own zero, its vacuum level, so a change of binding energy between faces includes that of their potentials, and spectra wouldn't show it as it stands. Members can differ in their site and coverage, and their own records have the known errors."], "members": [{"member": "AlHMe2", "note": "1s of C in CH3, bonded to 3 H, and to Al of the surface; its sort is unchecked against measurements", "r²SCAN": 287.64, "HSE06": 287.66, "PBEsol": 287.8}, {"member": "AlMe3", "note": "1s of C in CH3, bonded to 3 H, and to Al of the surface; its sort is unchecked against measurements", "r²SCAN": 287.63, "HSE06": 287.65, "PBEsol": 287.79}, {"member": "AlMe2(OiPr)", "note": "1s of C in C4H10AlO, bonded to 3 H and Al, and to Al of the surface; its sort is unchecked against measurements", "r²SCAN": 289.76, "HSE06": 289.79, "PBEsol": 289.83}, {"member": "AlEt3", "note": "1s of C in C2H5, bonded to 2 H and C, and to Al of the surface; its sort is unchecked against measurements", "r²SCAN": 287.55, "HSE06": 287.59, "PBEsol": 287.75}], "agreement": {"margin": 0.1, "all methods": {"on_each_member's_sign": {"agree": 4, "disagree": 0}, "on_each_pair's_order": {"agree": 3, "disagree": 0, "too_close_to_tell": 3}}, "HSE06 against r²SCAN": {"on_each_member's_sign": {"agree": 4, "disagree": 0}, "on_each_pair's_order": {"agree": 3, "disagree": 0, "too_close_to_tell": 3}, "mean_difference": 0.0275, "mean_absolute_difference_as_percent_of_the_mean_size": 0.0, "mean_absolute_difference_in_changes_between_members_as_percent_of_their_mean_size": 1.1}, "PBEsol against r²SCAN": {"on_each_member's_sign": {"agree": 4, "disagree": 0}, "on_each_pair's_order": {"agree": 3, "disagree": 0, "too_close_to_tell": 3}, "mean_difference": 0.148, "mean_absolute_difference_as_percent_of_the_mean_size": 0.1, "mean_absolute_difference_in_changes_between_members_as_percent_of_their_mean_size": 5.9}}}, {"quantity": "shift from the substrate's own line, of a surface atom that the species has changed, in eV", "methods_and_checks": ["Plane-wave PAW DFT in VASP 6.6.1, as the difference of total energies with and without a core hole, corrected on a surface for the hole's periodic images. Each functional takes the same structure, which r²SCAN+rVV10 in our DFT code relaxed, mostly from a learned potential's proposal. Each element's binding energies are tied to one measured line, so the functionals' agreement on their size shows little, and it's their changes between members that test them. The runs have a frozen core, and on our test molecules r²SCAN's 2p shifts of Al, Si, P and S were on average 6 to 7% larger than all-electron PySCF's, by up to 0.6 eV, and some metals' were off by as large a share or more. A small shift whose initial- and final-state parts nearly cancel can be off by a larger one. A member with unlike atoms of an element gives the sort that its note names. Unless the quantity names an element, that atom can be of another element from one member to the next, as the one that binds comes first. Outside metals each face has its own zero, its vacuum level, so a change of binding energy between faces includes that of their potentials, and spectra wouldn't show it as it stands. Members can differ in their site and coverage, and their own records have the known errors."], "members": [{"member": "AlHMe2", "note": "1s of surface O bonded to 3 Al, and to Al of the species; its sort is unchecked against measurements", "r²SCAN": 0.81, "HSE06": 0.82, "PBEsol": 0.76}, {"member": "AlMe3", "note": "1s of surface O bonded to 3 Al, and to Al of the species; its sort is unchecked against measurements", "r²SCAN": 0.76, "HSE06": 0.77, "PBEsol": 0.72}, {"member": "AlMe2(OiPr)", "note": "1s of surface O bonded to 3 Al, and to Al of the species; its sort is unchecked against measurements", "r²SCAN": 0.95, "HSE06": 0.98, "PBEsol": 0.94}, {"member": "AlEt3", "note": "1s of surface O bonded to 3 Al, and to Al of the species; its sort is unchecked against measurements", "r²SCAN": 0.71, "HSE06": 0.72, "PBEsol": 0.66}], "agreement": {"margin": 0.1, "all methods": {"on_each_member's_sign": {"agree": 4, "disagree": 0}, "on_each_pair's_order": {"agree": 3, "disagree": 0, "too_close_to_tell": 3}}, "HSE06 against r²SCAN": {"on_each_member's_sign": {"agree": 4, "disagree": 0}, "on_each_pair's_order": {"agree": 3, "disagree": 0, "too_close_to_tell": 3}, "mean_difference": 0.015, "mean_absolute_difference_as_percent_of_the_mean_size": 1.9, "mean_absolute_difference_in_changes_between_members_as_percent_of_their_mean_size": 7.8}, "PBEsol against r²SCAN": {"on_each_member's_sign": {"agree": 4, "disagree": 0}, "on_each_pair's_order": {"agree": 3, "disagree": 0, "too_close_to_tell": 3}, "mean_difference": -0.0375, "mean_absolute_difference_as_percent_of_the_mean_size": 4.6, "mean_absolute_difference_in_changes_between_members_as_percent_of_their_mean_size": 16.9}}}]}